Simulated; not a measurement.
{"material": "amorphous SiO₂/largely crystalline HfO₂ with an oxide layer of 75% Yb and 25% Sr", "family": "dipole layers between amorphous silica and largely crystalline hafnia", "design": {"dopant": "Yb", "codopant": "Sr", "share": 25}, "added_cations_1e14_per_cm2": {"Sr": 1.81, "Yb": 5.44}, "method": "Learned potentials made this structure. NEP89 quenched the two films, and PET-MAD relaxed them, and then, with every mass set to 25 u, melted the middle of the stack at 5000 K, held it at 3200 K for 4.5 ps, cooled it to 1400 K in 9 ps and then to 100 K, and relaxed it. r²SCAN in VASP at 420 eV (PAW, Γ point, dipole correction) then relaxed it for up to 12 steps, towards 0.12 eV/Å. Atoms tagged 0 stayed where the potentials put them, and those tagged 2 moved as one body. A threshold shift is the vacuum step of a blank, which is the same stack with a layer of HfO₂, less this stack's. The learned potential is poor for open 4f shells, so it melted Lu in place of Yb, and only the DFT relaxation tells the two apart. There Yb is trivalent, with its 4f electrons held in the core, so their levels are left out of the gap. Our DFT code has no PAW file of Eu, Gd or Yb with 4f in the core, so VASP calculated these cells. The undoped ones are our DFT code's.", "check_against_measurements": "This method missed its check: for six elements, differences between mean shifts were 0.32 V off, where 0.25 was allowed and predicting no change gives 0.44. That supports a large change's direction, and not its size. The other quantities are unchecked. Measured with Sr alone, in other stacks: the most negative of five caps of unknown dose (Kirsch et al., Applied Physics Letters, 2008), whose shifts were 0.25 to 0.6 V in size (Sivasubramani et al., VLSI Symposium 2007). No measured shift was compared for Yb.", "limits": "There is no silicon channel, gate metal or fixed charge, and the layer was put at the interface by hand. The potentials have no explicit long-range electrostatics. PET-MAD's energies favour large dipoles more than r²SCAN's do, so it probably exaggerates differences between layers. The slab's free faces can set its gap. The melt's height is fixed by an assumed volume for each oxide, which the added thickness mostly repeats.", "note": "This is one small glass. Its step scatters from glass to glass by 0.6 to 1.2 V, depending on the layer, so only the mean of many is a prediction. A state's shares are of its weight inside VASP's PAW spheres, and another division would give other shares.", "zero_of_the_shifts": "The blank only adds HfO₂ to HfO₂, which should shift nothing, yet its vacuum step lies 0.26 ± 0.05 V from that of the stack with no layer, for an unknown cause. So the zero of these shifts is unsure by about that much, and those from the blank were mostly more negative than the measured ones.", "threshold_shift_of_all_cells_V": {"mean": -0.468, "standard_error": 0.078, "cells": 127, "mean_from_the_stack_with_no_layer": -0.205}, "r2SCAN": {"vacuum_step_hafnia_less_silica_eV": -1.298, "slab_gap_eV": 3.324, "highest_filled_state_shares": {"Si": 0.01, "O": 0.83, "Hf": 0.0, "Yb": 0.16, "Sr": 0.0}, "lowest_empty_state_shares": {"Si": 0.0, "O": 0.15, "Hf": 0.85, "Yb": 0.0, "Sr": 0.0}, "threshold_shift_V": -0.619, "largest_force_left_eV_per_angstrom": 0.068, "dopants": {"Sr": {"effective_coordination_number": 6.3, "oxygen_bond_angstrom": 2.628, "share_of_its_oxygens_on_Si": 0.64, "share_of_its_oxygens_on_Hf": 0.64}, "Yb": {"effective_coordination_number": 5.25, "oxygen_bond_angstrom": 2.185, "share_of_its_oxygens_on_Si": 0.46, "share_of_its_oxygens_on_Hf": 0.69}}, "Si_O_Si_bridges": 40, "oxygens_on_one_Si": 15, "O_O_bonds": 0}, "structure_from_the_learned_potentials": {"cell_angstrom": [10.5, 10.5, 29.0], "elements": "Si Si O O Si O Si O O O O O Si O O O Si O O O O Si O O Si O O O O O Si O O O O O O Si O O Si O O O Si O O O O O O Si O Si O O O Si O Si Si O Si Si Si Si Si O Si O Si O O O O Hf O Hf O O Hf O O Hf Hf Hf O Hf Hf O Hf O O O O O O O O Hf Hf O O O Hf Hf O Hf O O O O O Hf O O Hf Hf O O O Hf O O O O O Hf O O O Hf Hf O O O O Hf Hf Hf O O O O O Yb O Yb Yb O O O O Yb O O Yb O Sr O O Sr Yb", "tags": "1110110010101001010011110011100110001110111001110010000001111010000001102221222211111211211112222121222122122211211222111121112111222122112121211111111111111111111", "positions_angstrom": [[9.412, 8.178, 11.626], [0.176, 7.151, 14.412], [9.552, 7.52, 10.131], [8.092, 8.083, 7.807], [0.084, 2.298, 8.986], [7.819, 8.571, 11.723], [3.524, 4.917, 7.833], [3.116, 3.634, 6.888], [3.364, 0.267, 10.88], [4.098, 6.416, 5.341], [4.159, 2.999, 11.579], [0.769, 2.7, 5.912], [10.012, 0.248, 12.963], [2.774, 8.664, 6.311], [2.64, 6.227, 7.474], [7.578, 1.71, 9.833], [5.498, 5.743, 5.973], [9.968, 0.814, 9.361], [1.29, 6.825, 5.385], [4.812, 10.078, 5.905], [5.18, 1.071, 13.428], [4.676, 3.393, 10.14], [9.955, 7.284, 12.934], [8.966, 1.173, 12.037], [6.309, 0.128, 6.099], [5.06, 5.32, 7.48], [3.787, 7.442, 16.426], [5.42, 8.421, 12.553], [3.571, 4.29, 9.328], [6.863, 2.955, 7.542], [2.055, 2.389, 6.868], [5.066, 1.846, 9.312], [3.495, 0.398, 15.217], [10.346, 6.828, 7.726], [1.585, 2.335, 8.426], [8.13, 5.674, 8.82], [9.298, 4.282, 15.878], [8.188, 4.532, 12.997], [9.09, 10.453, 14.257], [6.619, 6.899, 5.917], [10.475, 4.177, 14.749], [9.705, 3.897, 13.354], [6.355, 6.872, 10.406], [3.594, 10.123, 8.34], [2.75, 7.057, 6.08], [10.043, 2.942, 10.39], [6.074, 4.229, 10.036], [5.624, 9.45, 10.074], [6.418, 1.572, 5.34], [9.166, 7.465, 5.485], [8.076, 5.058, 11.45], [3.431, 10.082, 6.734], [10.021, 4.987, 5.975], [7.791, 7.989, 6.2], [2.642, 0.963, 6.37], [6.151, 4.342, 5.366], [6.517, 0.387, 7.684], [6.218, 8.311, 11.219], [10.256, 9.512, 11.868], [4.358, 10.415, 9.748], [9.05, 1.595, 10.525], [9.66, 3.036, 7.895], [7.15, 5.462, 10.171], [9.029, 7.041, 8.646], [10.364, 6.546, 6.115], [6.956, 3.012, 5.909], [6.589, 1.735, 8.57], [8.534, 3.008, 5.513], [9.867, 3.431, 6.32], [0.826, 5.577, 14.523], [5.03, 0.947, 15.005], [7.341, 9.453, 5.647], [5.825, 7.429, 23.654], [8.218, 9.178, 21.647], [3.018, 0.428, 23.601], [5.299, 3.726, 17.55], [5.496, 2.179, 21.843], [9.635, 0.425, 22.132], [5.825, 0.429, 23.654], [2.968, 9.18, 21.645], [0.182, 0.545, 18.281], [1.634, 0.371, 19.731], [1.352, 2.64, 18.515], [2.874, 2.041, 19.555], [7.923, 5.882, 15.934], [6.969, 9.178, 23.231], [8.87, 5.791, 17.894], [7.991, 2.242, 19.464], [4.383, 7.429, 22.127], [6.61, 4.481, 16.367], [2.91, 9.293, 19.531], [1.436, 0.622, 16.719], [9.454, 9.408, 18.018], [5.496, 5.678, 21.842], [2.967, 2.18, 21.645], [0.576, 0.426, 23.657], [2.967, 5.682, 21.645], [4.223, 0.409, 19.992], [8.266, 3.93, 23.606], [7.853, 5.66, 19.623], [1.721, 5.676, 23.232], [5.825, 3.93, 23.656], [0.246, 9.177, 21.844], [6.689, 9.268, 18.021], [6.97, 5.678, 23.232], [1.721, 2.176, 23.232], [9.31, 2.041, 17.867], [6.97, 2.178, 23.233], [0.575, 3.927, 23.66], [3.016, 3.929, 23.6], [6.773, 7.306, 19.438], [3.813, 7.47, 19.914], [8.217, 2.18, 21.648], [5.382, 7.639, 17.713], [3.361, 4.168, 16.728], [3.017, 7.429, 23.603], [9.633, 7.426, 22.132], [4.384, 3.93, 22.128], [6.626, 7.349, 16.228], [9.34, 3.929, 19.929], [6.746, 4.007, 19.356], [3.122, 5.643, 19.35], [0.245, 5.677, 21.845], [4.134, 9.437, 17.904], [6.671, 2.086, 17.803], [9.377, 7.47, 19.97], [0.245, 2.177, 21.847], [5.608, 0.423, 18.215], [3.834, 3.849, 19.928], [1.583, 8.696, 18.16], [0.577, 7.426, 23.657], [1.722, 9.175, 23.231], [9.633, 3.926, 22.133], [0.973, 0.862, 13.187], [8.266, 7.429, 23.607], [8.267, 0.427, 23.605], [6.895, 0.5, 19.795], [8.06, 9.211, 19.509], [4.385, 0.43, 22.129], [2.667, 2.311, 16.02], [5.496, 9.18, 21.842], [9.391, 0.499, 20.033], [8.217, 5.681, 21.647], [4.007, 1.881, 17.868], [2.962, 2.82, 14.129], [2.54, 9.225, 16.2], [7.152, 3.382, 13.404], [3.05, 5.839, 15.284], [10.392, 4.013, 17.899], [4.819, 5.691, 18.253], [5.066, 2.486, 15.607], [0.881, 3.216, 15.675], [1.326, 5.721, 18.474], [5.003, 3.566, 13.55], [6.088, 0.118, 15.883], [1.521, 7.959, 14.788], [10.372, 7.432, 18.001], [7.93, 5.827, 13.957], [7.072, 8.874, 14.238], [9.657, 7.238, 15.698], [4.431, 5.449, 13.961], [7.995, 1.974, 15.49], [2.998, 1.186, 12.728]]}, "structure_after_r2SCAN": {"cell_angstrom": [10.5, 10.5, 29.0], "elements": "Si Si O O Si O Si O O O O O Si O O O Si O O O O Si O O Si O O O O O Si O O O O O O Si O O Si O O O Si O O O O O O Si O Si O O O Si O Si Si O Si Si Si Si Si O Si O Si O O O O Hf O Hf O O Hf O O Hf Hf Hf O Hf Hf O Hf O O O O O O O O Hf Hf O O O Hf Hf O Hf O O O O O Hf O O Hf Hf O O O Hf O O O O O Hf O O O Hf Hf O O O O Hf Hf Hf O O O O O Yb O Yb Yb O O O O Yb O O Yb O Sr O O Sr Yb", "tags": "1110110010101001010011110011100110001110111001110010000001111010000001102221222211111211211112222121222122122211211222111121112111222122112121211111111111111111111", "positions_angstrom": [[9.233, 8.233, 11.566], [-0.176, 7.186, 14.327], [9.503, 7.569, 10.107], [8.092, 8.083, 7.807], [0.081, 2.301, 8.99], [7.65, 8.629, 11.597], [3.524, 4.917, 7.833], [3.116, 3.634, 6.888], [3.226, 0.383, 10.806], [4.098, 6.416, 5.341], [4.043, 3.052, 11.531], [0.769, 2.7, 5.912], [9.817, 0.264, 12.986], [2.774, 8.664, 6.311], [2.64, 6.227, 7.474], [7.56, 1.757, 9.833], [5.498, 5.743, 5.973], [9.944, 0.83, 9.392], [1.29, 6.825, 5.385], [4.812, 10.078, 5.905], [4.892, 1.142, 13.3], [4.617, 3.398, 10.109], [9.674, 7.288, 12.842], [8.85, 1.253, 12.051], [6.309, 0.128, 6.099], [5.06, 5.32, 7.48], [3.372, 7.532, 16.268], [5.245, 8.342, 12.437], [3.51, 4.296, 9.316], [6.863, 2.955, 7.542], [2.055, 2.389, 6.868], [5.038, 1.827, 9.312], [3.135, 0.501, 15.034], [10.346, 6.828, 7.726], [1.585, 2.335, 8.426], [8.13, 5.674, 8.82], [8.912, 4.35, 15.729], [7.908, 4.579, 12.889], [8.844, 10.447, 14.231], [6.619, 6.899, 5.917], [10.124, 4.221, 14.644], [9.41, 3.926, 13.235], [6.231, 6.904, 10.253], [3.594, 10.123, 8.34], [2.75, 7.057, 6.08], [10.054, 2.964, 10.396], [6.004, 4.226, 9.949], [5.536, 9.542, 10.066], [6.418, 1.572, 5.34], [9.166, 7.465, 5.485], [7.93, 5.112, 11.362], [3.431, 10.082, 6.734], [10.021, 4.987, 5.975], [7.791, 7.989, 6.2], [2.642, 0.963, 6.37], [6.151, 4.342, 5.366], [6.517, 0.387, 7.684], [6.07, 8.322, 11.113], [10.074, 9.556, 11.873], [4.294, 10.527, 9.739], [9.025, 1.646, 10.538], [9.66, 3.036, 7.895], [7.042, 5.496, 10.068], [9.029, 7.041, 8.646], [10.364, 6.546, 6.115], [6.956, 3.012, 5.909], [6.589, 1.735, 8.57], [8.534, 3.008, 5.513], [9.867, 3.431, 6.32], [0.464, 5.624, 14.468], [4.688, 1.011, 14.868], [7.341, 9.453, 5.647], [5.32, 7.516, 23.407], [7.712, 9.265, 21.4], [2.512, 0.515, 23.355], [4.895, 3.797, 17.383], [4.991, 2.266, 21.596], [9.129, 0.512, 21.885], [5.32, 0.516, 23.408], [2.463, 9.267, 21.398], [-0.256, 0.637, 18.076], [1.191, 0.444, 19.503], [0.882, 2.72, 18.362], [2.421, 2.118, 19.335], [7.501, 5.925, 15.783], [6.464, 9.265, 22.985], [8.434, 5.864, 17.705], [7.542, 2.31, 19.244], [3.878, 7.516, 21.881], [6.204, 4.526, 16.174], [2.453, 9.373, 19.294], [1.065, 0.713, 16.573], [9.011, 9.5, 17.814], [4.991, 5.765, 21.595], [2.462, 2.267, 21.398], [0.07, 0.512, 23.411], [2.462, 5.769, 21.398], [3.758, 0.49, 19.774], [7.76, 4.017, 23.359], [7.375, 5.744, 19.401], [1.216, 5.763, 22.986], [5.32, 4.017, 23.409], [-0.259, 9.264, 21.598], [6.224, 9.345, 17.853], [6.465, 5.765, 22.986], [1.215, 2.263, 22.985], [8.874, 2.119, 17.66], [6.465, 2.265, 22.986], [0.07, 4.014, 23.413], [2.511, 4.015, 23.354], [6.316, 7.389, 19.248], [3.342, 7.545, 19.671], [7.712, 2.267, 21.401], [4.95, 7.725, 17.53], [2.955, 4.244, 16.59], [2.512, 7.516, 23.357], [9.128, 7.513, 21.886], [3.879, 4.017, 21.881], [6.243, 7.403, 16.097], [8.864, 4.012, 19.714], [6.29, 4.087, 19.14], [2.692, 5.716, 19.081], [-0.26, 5.764, 21.599], [3.687, 9.543, 17.693], [6.232, 2.155, 17.629], [8.908, 7.557, 19.747], [-0.26, 2.264, 21.6], [5.161, 0.504, 18.041], [3.371, 3.933, 19.699], [1.141, 8.772, 17.931], [0.072, 7.513, 23.41], [1.217, 9.262, 22.984], [9.128, 4.013, 21.886], [0.778, 0.857, 13.248], [7.761, 7.516, 23.36], [7.761, 0.514, 23.358], [6.448, 0.581, 19.598], [7.611, 9.294, 19.286], [3.88, 0.517, 21.882], [2.292, 2.386, 15.842], [4.99, 9.266, 21.595], [8.934, 0.593, 19.804], [7.712, 5.768, 21.4], [3.575, 1.962, 17.673], [2.629, 2.973, 13.976], [2.135, 9.333, 16.006], [6.849, 3.443, 13.266], [2.676, 5.917, 15.141], [9.952, 4.099, 17.74], [4.424, 5.774, 18.053], [4.69, 2.549, 15.477], [0.5, 3.249, 15.566], [0.886, 5.812, 18.234], [4.715, 3.69, 13.512], [5.728, 0.176, 15.745], [1.16, 8.006, 14.66], [9.926, 7.521, 17.788], [7.619, 5.884, 13.822], [6.794, 8.923, 14.144], [9.266, 7.299, 15.571], [4.144, 5.568, 13.91], [7.648, 2.015, 15.329], [2.742, 1.301, 12.621]]}, "run_times": ["melt and quench of 2 cells with the learned potential PET-MAD, 64 runs (163 atoms): 2,283 to 5,986 s each on 4 vCPUs (AMD EPYC, Intel Xeon).", "r²SCAN relaxation in VASP, 127 runs (163 atoms): 1,312 to 5,011 s each on 16 vCPUs (AMD EPYC, Intel Xeon).", "HSE06 single point in VASP, 4 runs (163 atoms): 970 to 1,998 s each on 16 vCPUs (AMD EPYC)."]}